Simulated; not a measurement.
{"formula": "Rb7NaGe8", "space_group": "Pa-3", "property": "orbital make-up of the electronic states", "method": {"name": "r²SCAN, with Löwdin's projections of the states", "program": "our DFT code", "known_error": "In our tests on 61 crystals, our DFT code and VASP agreed within 0.05 eV on a centre and 1 point on a share nine times in ten, but another choice of orbitals often changes a share by 10 to 60% of itself, and typically moves a centre by 0.1 eV, or by 0.3 for an early metal's d and 0.7 for a metal's p."}, "notes": ["Our DFT code projects the states on free atoms' orbitals, made orthogonal by Löwdin's method, and our own script averages over energy, so counts and shares are approximate.", "A shell's centre is the mean energy of the middle 80% of its filled states, over all its element's atoms, and its marks are the means around their 10% and 90% points. Its count includes its share of the bonds, so a formally empty shell has one too.", "Energies are from the valence-band top, and states are counted down to −17 eV. A shell may have gaps between its marks, so its centre is a mean and needn't be a level. Weight in a distant band can pull a mark far out, and the centre too.", "The shares of the highest filled and the lowest empty state are means over any states that are degenerate with them. Those within 0.3 eV can differ, since a flatter band nearby can outweigh that state.", "These states are calculated without spin–orbit coupling, which would split Rb 4p.", "The remaining notes are on the crystal's structure and ground state.", "The gap in r²SCAN is typically 20 to 30% too narrow, by our tests."], "caution": "Some of these results are doubtful; see the notes after them.", "structure": {"cell": {"a": 13.206}, "sites": [["Rb", "4a", 0, 0, 0], ["Rb", "24d", 0.0416, 0.2257, 0.3137], ["Na", "4b", 0.5, 0.5, 0.5], ["Ge", "8c", 0.2989, 0.2989, 0.2989], ["Ge", "24d", 0.0574, 0.705, 0.9258]], "relaxed_in": "r²SCAN", "starting_structure": "a calculated one from the Materials Project"}, "values": {"filled_shells": {"Rb 4p": {"electrons_per_atom": 6.0, "centre_eV": -11.88, "lower_mark_eV": -12.4, "upper_mark_eV": -11.7}, "Ge 4s": {"electrons_per_atom": 1.6, "centre_eV": -6.71, "lower_mark_eV": -10.6, "upper_mark_eV": -3.5}, "Ge 4p": {"electrons_per_atom": 3.0, "centre_eV": -1.21, "lower_mark_eV": -6.8, "upper_mark_eV": -0.1}}, "shares_within_0.3_eV_of_the_valence_band_top_percent": {"Ge 4p": 93, "Ge 4s": 1, "the rest": 6}, "shares_within_0.3_eV_of_the_conduction_band_bottom_percent": {"Ge 4p": 27, "Ge 4s": 18, "the rest": 55}, "shares_of_the_highest_filled_state_percent": {"Ge 4p": 95, "Ge 4s": 1, "the rest": 5}, "shares_of_the_lowest_empty_state_percent": {"Ge 4p": 25, "Ge 4s": 19, "the rest": 55}}, "ground_state": {"method": "r²SCAN", "program": "our DFT code", "energy_above_hull_meV_per_atom": 0, "magnetic_order": "none"}, "notes_on_the_results": {"notes": ["The highest energy at which Rb 4p holds most of the states is −11.58 eV, and the next band begins 0.85 eV above that.", "The rest of the states lies in shells that aren't named, such as most elements' outer s, or in no orbital, as between the atoms. At the conduction-band bottom it is so large that the named shells are a poor description. Most metals' empty p shells aren't projected on, so their neighbours' counts and shares take in part of that weight."]}, "run_times": {"this_property": ["Our DFT code, r²SCAN single point with density of states (64 atoms, 3×3×3 k-mesh, 5×5×5 k-mesh for the density of states): 6.5 min on 16 vCPUs (Intel Xeon)."]}}